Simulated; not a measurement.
{"formula": "Ba3(BO3)P", "space_group": "P6_3/mmc", "property": "Bader charges", "method": {"name": "r²SCAN, with Bader's analysis of the density", "program": "our DFT code", "known_error": "In our tests on over 100 crystals, our DFT code's and VASP's mean charges of an element differed by 0.01 e in the median, and by about 0.3 e at most, in perchlorates, where our DFT code's match a calculation with all the electrons."}, "notes": ["A Bader charge is not an oxidation state: in a salt it's usually smaller, and in an alloy it also counts how the atoms share the space.", "Our own script averages the atoms' charges, and gives any maximum of the density on a bond between two like atoms of a non-metal or metalloid to those atoms.", "The remaining notes are on the crystal's structure and ground state.", "The gap in r²SCAN is typically 20 to 30% too narrow, by our tests."], "values": {"mean_charges_e": {"Ba": 1.47, "B": 2.39, "P": -1.98, "O": -1.61}, "mean_basin_volumes_Å3": {"Ba": 27.0, "B": 1.9, "P": 47.6, "O": 16.3}}, "structure": {"cell": {"a": 5.515, "c": 13.621}, "sites": [["Ba", "2b", 0, 0, 0.25], ["Ba", "4f", "1/3", "2/3", 0.599], ["B", "2c", "1/3", "2/3", 0.25], ["P", "2a", 0, 0, 0], ["O", "6h", 0.4786, 0.9572, 0.25]], "relaxed_in": "r²SCAN", "starting_structure": "a measured one from the Crystallography Open Database"}, "ground_state": {"method": "r²SCAN", "program": "our DFT code", "energy_above_hull_meV_per_atom": 0, "magnetic_order": "none"}, "run_times": {"this_property": ["Our DFT code, r²SCAN single point with Bader charges (16 atoms, 147 k-points): 16 s on 4 vCPUs (AMD EPYC)."]}}